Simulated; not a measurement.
{"formula": "Bi1.833Eu0.167Te3", "space_group": "R-3m", "property": "random alloy", "of": {"alloy": "(Bi1-xEux)2Te3", "x": 0.083}, "method": {"name": "r²SCAN+rVV10 on a special quasirandom cell of 60 atoms, at 0 K and without the entropy of mixing", "program": "The DFT code, and icet 4.0 for the arrangement", "known_error": "We have no test on such alloys, and in our tests on eight alloys of two metals, the mixing energy missed the measured or fitted one by 17 meV per atom on average, and by 48 in Cu–Au."}, "notes": ["In our tests two codes' mixing energies differed by up to 1.3 meV per atom, which here would be 0.04 eV in the interaction parameter.", "The cell holds only 2 Eu atoms, so it is a rough stand-in for a random alloy.", "The distances are means over each shared site's 6 nearest atoms.", "r²SCAN puts Eu's filled 4f levels too high, which narrows the gap of a compound of divalent Eu or closes it, and its volume can be 5% too small. It also binds trivalent Eu too weakly, by about 0.6 eV for each Eu atom beyond its usual error, in our test against measurement."], "structure": {"cell": {"a": 4.398, "c": 31.356}, "sites": [[{"Bi": 0.917, "Eu": 0.083}, "6c", 0, 0, 0.3988], ["Te", "3a", 0, 0, 0], ["Te", "6c", 0, 0, 0.2132]], "relaxed_in": "r²SCAN+rVV10", "starting_structure": "one between the relaxed Bi2Te3 and Eu2Te3, both begun in the structure of Bi2Te3, which is a measured one from the Crystallography Open Database"}, "values": {"mixing_energy_meV_per_atom": -1.8, "interaction_parameter_eV_per_shared_site": -0.058, "formation_energy_eV_per_atom": -0.36, "net_spin_moment_μB_per_atom": null, "mean_sizes_of_spin_moments_in_atomic_spheres_μB": {"Eu": 6.62}, "density_g_per_cm3": 7.51, "volume_Å3_per_atom": 35.01, "volume_above_vegards_law_percent": -0.4, "mean_nearest_neighbour_distances_Å": {"Bi–Te": 3.16, "Eu–Te": 3.19}}, "ground_state": {"method": "r²SCAN+rVV10", "program": "dft", "energy_above_hull_meV_per_atom": 19}, "notes_on_the_results": {"notes": ["The cell has no gap in r²SCAN+rVV10, so HSE06 wasn't run.", "Among measured and predicted phases the hull is of another form of Bi2Te3 (R-3m), EuTe2 (P4/nmm) and EuTe (Fm-3m), and lies 21 meV per atom below the end members in this structure, from which the mixing energy is taken.", "The mixing energy takes the end members on the cell's own k-points, and would be −2.5 meV per atom with them on their usual meshes. In our tests on small cells of metals, the k-points left errors of up to 4 meV per atom in the mixing energy.", "The cell's spins were started in the antiferromagnetic order that was found for Eu2Te3. No other start was tried, so a lower state may exist, and a real alloy's spins may be disordered. The mixing energy is taken from each end member's own lowest state, which for Bi2Te3 has no moments.", "The cell's net moment of 0.21 μB per atom doesn't count as a value, since it depends on how this one arrangement shares the atoms between the two directions of spin.", "The structure is the supercell's average, in Bi2Te3's symmetry, and the atoms lie up to 0.16 Å from its sites. A learned potential took the relaxation's first steps, and DFT finished it.", "The formation energy is relative to rhombohedral Bi, distorted bcc Eu (antiferromagnetic in r²SCAN+rVV10) and trigonal Te."]}, "run_times": {"this_property": ["r²SCAN+rVV10 single point, 3 runs (5 atoms): from 4 s (100 k-points) to 9 s (64 k-points, spin-polarised) on 4 vCPUs, summing to 18 s.", "r²SCAN+rVV10 relaxation, 4 runs (5 atoms): from 3 s (64 k-points, 2 steps) to 19 s (338 k-points, 6 steps) on 4 vCPUs, summing to 34 s.", "r²SCAN+rVV10 single point with band energies, 2 runs (5 atoms, 144 k-points): 6 s (bands at 23 k-points) and 8 s (bands at 94 k-points) on 4 vCPUs (AMD EPYC).", "r²SCAN+rVV10+SOC single point with band energies (5 atoms, 100 k-points, bands at 6 k-points): 7 s on 4 vCPUs (AMD EPYC).", "r²SCAN+rVV10+SOC single point with band energies (5 atoms, 100 k-points, with a search for the band edges over many further k-points): 13 s on 16 vCPUs (AMD EPYC).", "The learned potential PET-OMat, first guess at the structure, which DFT may not use (5 atoms): 7 s on 4 vCPUs (Intel Xeon).", "r²SCAN+rVV10 single point, 15 runs (spin-polarised): from 9 s (5 atoms, 100 k-points, light settings) to 32 s (5 atoms, 242 k-points, light settings) on 4 vCPUs (Intel Xeon), summing to 4.9 min.", "r²SCAN+rVV10 single point, 15 runs: from 8 s (10 atoms, 121 k-points, spin-polarised, light settings) to 16 min (60 atoms, 48 k-points, spin-polarised) on 16 vCPUs, summing to 22 min.", "r²SCAN+rVV10 relaxation, 5 runs (spin-polarised): from 10 s (10 atoms, 289 k-points, 2 steps) to 17 min (60 atoms, 24 k-points, 6 steps) on 16 vCPUs, summing to 18 min.", "r²SCAN+rVV10 relaxation, 2 runs (5 atoms, spin-polarised): 27 s (64 k-points, 7 steps) and 28 s (100 k-points, 4 steps) on 4 vCPUs (Intel Xeon).", "r²SCAN+rVV10 single point with band energies (10 atoms, 289 k-points, bands at 88 k-points, spin-polarised): 48 s on 16 vCPUs (Intel Xeon).", "The learned potential PET-OMat, relaxations of the shaken end members, with the choice of their supercell (60 atoms): 51 s on 4 vCPUs (Intel Xeon).", "icet and the learned potential PET-OMat, search for a special quasirandom structure, and its relaxation to start DFT from (60 atoms): 16 s on 4 vCPUs (Intel Xeon).", "Together these used 12 vCPU-hours.", "Of these, the runs added for a random alloy's supercell (methods run: r²SCAN+rVV10, a learned potential) used 11 vCPU-hours.", "A calculation may also rest on runs that weren't added for it.", "Its runs, timed or not, include those on its pure end members."]}}